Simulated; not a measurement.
{"series": "Loss of Cl from GaClₙMe₃₋ₙ as a radical, in the gas", "what_changes": "the number of Cl ligands, n", "about": "These values are gathered from the members' own records, and the series may have further members that aren't given here. A pair of members is compared in the methods that have both. The methods disagree on it if two put it in opposite orders, each by more than any stated margin, and it's otherwise too close to tell if one is within that margin. Signs are counted likewise. A percentage is null where the mean size is within the margin. Agreement between methods doesn't show that they're right.", "quantities": [{"quantity": "the reaction's enthalpy at 298 K, in kJ/mol", "methods_and_checks": ["Single points, in Gaussian bases, on PBE0-D3(BJ) structures, with shared vibrational and spin–orbit terms. CCSD(T) is in a triple-zeta basis, with MP2's correction to quadruple zeta. A member may never have been made. The check that follows covers only the members that are marked as within it. On 36 measured main-group bond enthalpies (nearly all to H, halogens or alkyls, and none of them to Ga or In), ωB97M-V is off by a mean of 10 kJ/mol (3.1%), and passes the marks that were set beforehand."], "members": [{"member": "GaMe2Cl", "ωB97M-V": 458.7, "PBE0-D3(BJ)": 453.8, "r²SCAN-D4": 455.8, "ωB97M(2)": 459.7, "CCSD(T)": 456.9}, {"member": "GaMeCl2", "ωB97M-V": 425.6, "PBE0-D3(BJ)": 420.9, "r²SCAN-D4": 421.8, "ωB97M(2)": 428.3, "CCSD(T)": 426.3}], "agreement": {"margin": 4.0, "all methods": {"on_each_member's_sign": {"agree": 2, "disagree": 0}, "on_each_pair's_order": {"agree": 1, "disagree": 0}}, "PBE0-D3(BJ) against ωB97M-V": {"on_each_member's_sign": {"agree": 2, "disagree": 0}, "on_each_pair's_order": {"agree": 1, "disagree": 0}, "mean_difference": -4.8, "mean_absolute_difference_as_percent_of_the_mean_size": 1.1, "mean_absolute_difference_in_changes_between_members_as_percent_of_their_mean_size": 0.6}, "r²SCAN-D4 against ωB97M-V": {"on_each_member's_sign": {"agree": 2, "disagree": 0}, "on_each_pair's_order": {"agree": 1, "disagree": 0}, "mean_difference": -3.35, "mean_absolute_difference_as_percent_of_the_mean_size": 0.8, "mean_absolute_difference_in_changes_between_members_as_percent_of_their_mean_size": 2.7}, "ωB97M(2) against ωB97M-V": {"on_each_member's_sign": {"agree": 2, "disagree": 0}, "on_each_pair's_order": {"agree": 1, "disagree": 0}, "mean_difference": 1.85, "mean_absolute_difference_as_percent_of_the_mean_size": 0.4, "mean_absolute_difference_in_changes_between_members_as_percent_of_their_mean_size": 5.1}, "CCSD(T) against ωB97M-V": {"on_each_member's_sign": {"agree": 2, "disagree": 0}, "on_each_pair's_order": {"agree": 1, "disagree": 0}, "mean_difference": -0.55, "mean_absolute_difference_as_percent_of_the_mean_size": 0.3, "mean_absolute_difference_in_changes_between_members_as_percent_of_their_mean_size": 7.6}}}, {"quantity": "the length of the bond that breaks, in Å", "methods_and_checks": ["Relaxed in PBE0-D3(BJ), in the DFT code. On 33 measured gas-phase bond lengths, PBE0-D3(BJ) is off by a mean of 0.009 Å (0.5%), and passes the marks that were set beforehand."], "members": [{"member": "GaMe2Cl", "PBE0-D3(BJ)": 2.169}, {"member": "GaMeCl2", "PBE0-D3(BJ)": 2.13}]}]}